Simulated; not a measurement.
{"formula": "Mg2Si5N8", "space_group": "Cc", "property": "band gap under pressure", "method": {"name": "r²SCAN, from cells of slightly less and more volume with the shape and atoms relaxed, at 0 K", "program": "dft", "known_error": "In our tests of r²SCAN on nine mostly stiff crystals without moments, the gap's dE/d ln V was on average 1.0 eV from the measured one and its dE/dP 7 meV per GPa, though a soft crystal's error per GPa can be many times that."}, "notes": ["The remaining notes are on the crystal's structure and ground state.", "The gap in r²SCAN is typically 20 to 30% too narrow, by our tests."], "structure": {"cell": {"a": 14.104, "b": 5.356, "c": 9.542, "beta": 110.98}, "sites": [["Mg", "4a", 0, 0.2368, 0], ["Mg", "4a", 0.0514, 0.2595, 0.6291], ["Si", "4a", 0.0288, 0.2249, 0.3183], ["Si", "4a", 0.2192, 0.0047, 0.0171], ["Si", "4a", 0.2253, 0.3119, 0.271], ["Si", "4a", 0.3319, 0.1856, 0.823], ["Si", "4a", 0.3348, 0.4938, 0.5812], ["N", "4a", 0.0937, 0.0455, 0.4749], ["N", "4a", 0.1007, 0.3964, 0.2335], ["N", "4a", 0.2461, 0.0152, 0.3549], ["N", "4a", 0.2585, 0.2783, 0.1142], ["N", "4a", 0.2898, 0.2257, 0.6319], ["N", "4a", 0.3165, 0.4858, 0.891], ["N", "4a", 0.4561, 0.0886, 0.8958], ["N", "4a", 0.4628, 0.4819, 0.6742]], "relaxed_in": "r²SCAN", "starting_structure": "a calculated one from the Open Quantum Materials Database"}, "values": {"gap_slope_with_pressure_meV_per_GPa": 35.2, "gap_slope_with_log_volume_eV": -5.8, "least_direct_gap_slope_with_log_volume_eV": -6.18, "hydrostatic_bulk_modulus_GPa": 165}, "ground_state": {"method": "r²SCAN", "program": "dft", "energy_above_hull_meV_per_atom": 56, "band_gap_eV": 3.85, "magnetic_order": "none"}, "notes_on_the_results": {"notes": ["With 2% less and more volume (steps of 0.02 in ln V), and the shape and atoms relaxed, the pressure changes by +3.39 and −3.20 GPa, which is a bulk modulus of 165 GPa. Each 1% of volume changes a by 0.31%, b by 0.34% and c by 0.33%, and the angles too.", "The r²SCAN gap changes by +117 meV when squeezed and by −115 meV when stretched, so dE/d ln V is −5.80 eV and dE/dP is 35.2 meV per GPa.", "The least direct gap changes by +125 meV when squeezed and by −122 meV when stretched, so its dE/d ln V is −6.18 eV and its dE/dP is 37.5 meV per GPa."]}, "run_times": {"this_property": ["r²SCAN relaxation in a fixed cell, 7 runs (30 atoms, 120 k-points): from 27 s (3 steps) to 50 s (5 steps) on 16 vCPUs (AMD EPYC), summing to 4.2 min.", "r²SCAN single point with band energies, 3 runs (30 atoms, 30 k-points, bands at 42 k-points): 14 to 16 s each on 16 vCPUs (AMD EPYC), summing to 46 s.", "Together these used 79 vCPU-minutes."]}}